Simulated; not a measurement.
{"formula": "KHfS2F", "space_group": "P2_1/m", "property": "point defect", "of": {"defect": "F on S's site", "site": ["S", "2e", 0.657, 0.25, 0.3662]}, "method": {"name": "r²SCAN supercell at one k-point, searched from several starting structures in PBEsol, relaxed in VASP, given its energies by single points in our DFT code, corrected for its size, and set against HSE06's band edges", "program": "VASP 6.6.1 for the supercells' structures, with our DFT code for their energies, our DFT code for the band edges and the permittivity, and pydefect 0.10.1 for the correction", "known_error": "This sort of defect wasn't checked systematically, but donors' levels deeper than 0.1 eV were 0.4 eV from measured ones on average, and anion vacancies' 0.6 eV; formation energies were 0.5 eV off for Schottky and Frenkel pairs, nearly all in halides, and a like calculation of neutral oxygen vacancies was 0.8 eV off. All those tests but the oxygen vacancies' had VASP's energies for the supercells, and not our DFT code's. The cells weren't relaxed again in our DFT code, which would usually change the energies only slightly."}, "notes": ["The remaining notes are on the crystal's structure and ground state.", "The gap in r²SCAN is typically 20 to 30% too narrow, by our tests."], "caution": "Some of these results are doubtful; see the notes after them.", "structure": {"cell": {"a": 7.565, "b": 3.702, "c": 8.61, "beta": 107.87}, "sites": [["K", "2e", 0.203, 0.25, 0.3039], ["Hf", "2e", 0.3259, 0.25, 0.8231], ["S", "2e", 0.657, 0.25, 0.3662], ["S", "2e", 0.6822, 0.25, 0.9657], ["F", "2e", 0.0506, 0.25, 0.7591]], "relaxed_in": "r²SCAN", "starting_structure": "a guess, made by putting other elements into another crystal's structure, and relaxing or resizing it with learned potentials"}, "values": {"host_band_gap_eV": 2.75, "stable_charges": [1, 0], "further_charges_may_be_stable": true, "transition_levels": [{"charges": "+1/0", "above_valence_band_eV": 2.67, "below_conduction_band_eV": 0.08, "kind": "shallow donor"}], "formation_energy_with_fermi_level_at_valence_band_top_eV": {"+1": -1.67, "0": 1.0}, "formation_energy_with_fermi_level_in_mid_gap_eV": -0.29, "growth_for_these_energies": {"favours_the_defect": "most", "chemical_potentials_from_elements_at_0_K_eV": {"F": -4.86, "S": -2.21}, "in_equilibrium_with": ["solid KHfF₅ (structure by analogy)", "solid K₂HfS₂F₂ from our own calculations", "solid HfS from the Materials Project"]}, "opposite_growth": {"chemical_potentials_from_elements_at_0_K_eV": {"F": -3.94, "S": 0.0}, "in_equilibrium_with": ["solid K₂Hf₃S₇ from our own calculations", "solid K₂HfS₄ (structure by analogy)", "solid K₄Hf₃S₁₄ (structure by analogy)"], "adds_to_formation_energy_eV": 1.29}}, "ground_state": {"method": "r²SCAN", "program": "our DFT code", "energy_above_hull_meV_per_atom": 0, "magnetic_order": "none"}, "notes_on_the_results": {"notes": ["Charges from +1 to −1 were calculated, in a supercell of 50 atoms whose images lie 10.3 Å apart. There, at one mean-value k-point, away from Γ, VASP relaxed ten defect structures with PBEsol, and then, with r²SCAN, the best at each charge that the defect held. A relaxation stops, often at its first step in the second functional, once it is predicted to gain under 4 meV more in the first or 8 meV in the second, and that gain is counted. One that runs out of steps may have up to 50 meV left. The size correction (after Kumagai and Oba) uses a static permittivity of 6 to 27 by axis. Of two sites it is on the one that is lowest at a charge of +1, by 0.26 eV in PBEsol. Its other charges were started only there, and on another site its levels may differ.", "Aligned by the mean electrostatic potential, HSE06's valence-band top lies 0.34 eV below r²SCAN's, and its conduction-band bottom 0.20 eV above r²SCAN's, whose gap is 2.21 eV with the supercell's settings. These values leave out spin–orbit coupling, which hardly changes the ground state's gap. Unless it is said below, a deep level stays put while those edges move, so its depth changes by that edge's shift.", "The formation energies and levels are from single points in our DFT code with r²SCAN, at the same k-point, on the structures that VASP relaxed: the perfect cell's and the defect's at a charge of +1. The elements' energies are our DFT code's too, as the chemical potentials are. The structures, the spins, the orbitals that decide which states count and the band masses are VASP's. So are r²SCAN's own gap and band edges above.", "The level (+1/0) is shallow: no deeper state of its electron was found by a search that began in PBEsol, and a hydrogen-like model with a calculated band mass of 0.74 free-electron masses binds it by roughly 0.082 eV.", "At a charge of +1, it has 2 Hf at 2.17 Å and 1 K at 3.49 Å, where S had 2 Hf at 2.50 Å and 3 K at 3.28 to 3.31 Å (of which 2 K are now 3.91 to 3.94 Å away), and lies 0.6 Å off the site.", "At a charge of −1 the extra electrons spread widely from each of the search's usual starting structures that settled in PBEsol, whose conduction band lies too low. So three distorted starting structures were relaxed again at a k-point where that band lies 0.23 eV higher. None gave a settled structure with those electrons localised in the gap. A DX centre isn't ruled out.", "F₂ is taken as no richer than at 1000 K and 1 bar, and all else is at 0 K. With the Fermi level less than 1.67 eV above the valence-band top its energy is below zero, so it would form until it had pushed the Fermi level back.", "Only the nearest neighbours are listed, so longer bonds may be left out. HSE06 often makes so wide a gap too narrow, by a few tenths of an eV or, in the widest, by over 2 eV, so levels may lie further from one edge or both than is given, and one just inside the true gap may be missed. The edges' error also passes into the formation energies of charged states, and of those with a shallow or localised carrier."]}, "run_times": {"this_property": ["Our DFT code, r²SCAN single point (10 atoms, 36 k-points): 15 s on 4 vCPUs (Intel Xeon).", "Our DFT code, HSE06 single point with band energies (10 atoms, 48 k-points, bands at 2 k-points): 1.9 min on 16 vCPUs (Intel Xeon).", "Our DFT code, r²SCAN single point with band energies (10 atoms, 80 k-points, bands at 4 k-points): 20 s on 4 vCPUs (Intel Xeon).", "Our DFT code, r²SCAN DFPT Γ-point phonons, permittivity and Born charges with their ground state (10 atoms, 72 k-points, further k-points of its own for the field's response): 42 s on 16 vCPUs (AMD EPYC).", "pydefect, finite-size charge corrections, 9 runs: 2 s each on 4 vCPUs (Intel Xeon), summing to 18 s.", "Our DFT code, r²SCAN single point, 2 runs (50 atoms, 1 k-point): 24 s and 25 s (charged cell) on 4 vCPUs (Intel Xeon).", "Its runs, timed or not, include those on the perfect crystal, and any on an element, but not those behind its hull of competing phases."]}}